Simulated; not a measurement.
{"formula": "Rb3Th2NpN6", "space_group": "C2/m", "property": "refractive index and optical absorption", "method": {"name": "r²SCAN by independent particles, moved to HSE06's gap, without excitons, local fields, phonons or spin–orbit coupling", "program": "dft", "known_error": "In our tests on 54 crystals with direct gaps over 1.2 eV, it missed the refractive index measured below the gap by 3% on average, while Abbe numbers were about a quarter too high, and absorption near the edge was often only half the measured."}, "notes": ["The onsets share the error of HSE06's gap. In our three tests on gaps that end in an empty f level, HSE06 without spin–orbit coupling lay 0 to 1.1 eV above the measured optical gap.", "Coordinates of k are in the reciprocal axes of the conventional cell.", "The remaining notes are on the crystal's structure and ground state.", "With spin–orbit coupling a gap in r²SCAN is usually too narrow, so it needn't be nearer the real one than the gap without."], "caution": "Some of these results are doubtful; see the notes after them.", "values": {"refractive_index_at_long_wavelengths": 2.42, "electronic_permittivity": 5.84, "refractive_index_at_589_nm": 2.61, "refractive_index_at_589_nm_by_polarisation": {"perpendicular to the ab plane": 2.28, "along a": 2.76, "along b": 2.76}, "birefringence_at_long_wavelengths": 0.376, "birefringence_at_589_nm": 0.484, "abbe_number": null, "onset_of_direct_absorption_at_1_per_μm_eV": 2.56, "onset_above_band_gap_eV": 0.44, "onset_of_direct_absorption_at_10_per_μm_eV": 2.91, "direct_absorption_at_589_nm_per_μm": 0, "efficiency_of_an_ideal_solar_cell_0.5_μm_thick_by_direct_absorption_percent": 10.8}, "structure": {"cell": {"a": 6.3, "b": 10.906, "c": 7.054, "beta": 107.26}, "sites": [["Rb", "2a", 0, 0, 0], ["Rb", "4g", 0, 0.3362, 0], ["Th", "4h", 0, 0.1666, 0.5], ["Np", "2d", 0, 0.5, 0.5], ["N", "4i", 0.2523, 0, 0.6569], ["N", "8j", 0.2014, 0.3508, 0.6562]], "relaxed_in": "r²SCAN", "starting_structure": "a calculated one from the Alexandria database"}, "ground_state": {"method": "r²SCAN", "program": "dft", "energy_above_hull_meV_per_atom": 67, "magnetic_order": "none"}, "notes_on_the_results": {"notes": ["Every transition is moved up by 1.31 eV, which makes the least direct gap 2.13 eV, as in HSE06. That is also its band gap, to within 0.02 eV.", "The transition across r²SCAN's least direct gap, at the zone-boundary point k = (0, 0, 0.5), is forbidden or nearly so: its Kane energy 2|p|²/m is under 0.01 eV. No transition at that point up to 3.0 eV higher has a mean Kane energy of 1 eV.", "Direct absorption that is under 1 per μm, but can still matter in a thick piece, begins at the least direct gap of 2.13 eV.", "Some polarisation reaches 1 per μm at 2.39 eV, and each has done so by 2.55 eV. But they don't all reach it at once until 2.72 eV.", "Up to 9 eV, the mean ε₂, smoothed by 0.1 eV, has peaks of 5.0 at 4.2 eV, 6.0 at 5.3 eV and 6.8 at 6.3 eV.", "The mean index rises by 0.2403 from 656 to 486 nm, for an Abbe number of 6.7, which doesn't count, since the crystal absorbs at or near those wavelengths.", "Sunlight (AM1.5G) offers 12.1 mA/cm² above the band gap of 2.12 eV, of which a film 500 nm thick on a mirror, with no reflection at its front, absorbs 6.5. With only the radiative loss of a perfect absorber with that gap, a film's efficiency would be 10.8%. That is as uncertain as the absorption near the edge.", "The shift exceeds the gap that it corrects, so the strength of the absorption near the edge is uncertain. With an empty 5f shell, the real absorption can begin far under HSE06's gap. UO₃'s begins about 1 eV under it (Wei et al., Chem. Sci. 16, 6744, 2025), and uranyl salts absorb from 2.5 eV (Skrodzki et al., Sci. Rep. 8, 11629, 2018), though our HSE06 gives UO₂F₂ a gap of 5.0 eV. If p, d or f levels of Np form a band edge, spin–orbit coupling mixes them, which can brighten a weak or forbidden transition, though not one that parity forbids, and can shrink the spread between polarisations. r²SCAN misplaces the f levels of Np, so the transitions from or to them are unreliable.", "Spin–orbit coupling, which is left out, narrows the least direct gap by 0.30 eV, and may move the onsets by as much. The absorption at 589 nm could then be much stronger. A solar cell's efficiency could be far from this one.", "The remaining notes are on the crystal's structure and ground state.", "At its size, the gap in r²SCAN is typically 20 to 40% too narrow, by our tests, and can be under half the real one."]}, "run_times": {"this_property": ["HSE06 single point with band energies (12 atoms, 63 k-points, bands at 6 k-points): 3.6 min on 16 vCPUs (Intel Xeon).", "r²SCAN single point with independent-particle optics, 2 runs (12 atoms, 180 k-points): 45 s (1 k-point for the optics, 54 empty bands) and 17 min (82 empty bands, k·p interpolation between the k-points) on 4 vCPUs (Intel Xeon).", "Together these used 2.2 vCPU-hours."]}}